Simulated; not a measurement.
{"material": "amorphous SiO₂/largely crystalline HfO₂ with an oxide layer of 75% Ga and 25% Sm", "family": "dipole layers between amorphous silica and largely crystalline hafnia", "design": {"dopant": "Ga", "codopant": "Sm", "share": 25}, "added_cations_1e14_per_cm2": {"Ga": 5.44, "Sm": 1.81}, "method": "Learned potentials made this structure. NEP89 quenched the two films, and PET-MAD relaxed them, and then, with every mass set to 25 u, melted the middle of the stack at 5000 K, held it at 3200 K for 4.5 ps, cooled it to 1400 K in 9 ps and then to 100 K, and relaxed it. r²SCAN in our DFT code at 500 eV (PAW, Γ point, dipole correction) then relaxed it for up to 12 steps, towards 0.12 eV/Å. Atoms tagged 0 stayed where the potentials put them, and those tagged 2 moved as one body. The undoped stacks' and crystalline oxides' values were calculated beforehand in our DFT code, with the same PAW files. A threshold shift is the vacuum step of a blank, which is the same stack with a layer of HfO₂, less this stack's. The learned potential is poor for open 4f shells, so it melted Y in place of Sm, and only the DFT relaxation tells the two apart. There Sm is trivalent, with its 4f electrons held in the core, so their levels are left out of the gap.", "check_against_measurements": "This method missed its check: for six elements, differences between mean shifts were 0.32 V off, where 0.25 was allowed and predicting no change gives 0.44. That supports a large change's direction, and not its size. The other quantities are unchecked. No measured shift was compared for Ga. No measured shift was compared for Sm.", "limits": "There is no silicon channel, gate metal or fixed charge, and the layer was put at the interface by hand. The potentials have no explicit long-range electrostatics. PET-MAD's energies favour large dipoles more than r²SCAN's do, so it probably exaggerates differences between layers. The slab's free faces can set its gap. The melt's height is fixed by an assumed volume for each oxide, which the added thickness mostly repeats.", "note": "This is one small glass. Its step scatters from glass to glass by 0.6 to 1.2 V, depending on the layer, so only the mean of many is a prediction. A state's shares are as our DFT code divides it among the atoms, and another division would give other shares.", "caution": "Some of these results are doubtful; see the notes after them.", "zero_of_the_shifts": "The blank only adds HfO₂ to HfO₂, which should shift nothing, yet its vacuum step lies 0.26 ± 0.05 V from that of the stack with no layer, for an unknown cause. So the zero of these shifts is unsure by about that much, and those from the blank were mostly more negative than the measured ones. This layer's mean shift is negative from the blank and positive from the stack with no layer, so the calculation doesn't show which way it moves a threshold.", "threshold_shift_of_all_cells_V": {"mean": -0.118, "standard_error": 0.086, "cells": 127, "mean_from_the_stack_with_no_layer": 0.145}, "r2SCAN": {"vacuum_step_hafnia_less_silica_eV": -0.786, "slab_gap_eV": 4.01, "highest_filled_state_shares": {"Si": 0.0, "O": 0.95, "Hf": 0.05, "Sm": 0.0, "Ga": 0.0}, "lowest_empty_state_shares": {"Si": 0.04, "O": 0.62, "Hf": 0.12, "Sm": 0.02, "Ga": 0.2}, "threshold_shift_V": -1.067, "largest_force_left_eV_per_angstrom": 0.119, "dopants": {"Ga": {"effective_coordination_number": 3.98, "oxygen_bond_angstrom": 1.863, "share_of_its_oxygens_on_Si": 0.29, "share_of_its_oxygens_on_Hf": 0.67}, "Sm": {"effective_coordination_number": 5.88, "oxygen_bond_angstrom": 2.335, "share_of_its_oxygens_on_Si": 0.5, "share_of_its_oxygens_on_Hf": 0.5}}, "Si_O_Si_bridges": 43, "oxygens_on_one_Si": 10, "O_O_bonds": 0}, "structure_from_the_learned_potentials": {"cell_angstrom": [10.5, 10.5, 29.0], "elements": "Si Si Si O O O O O Si O O O O O O O O O Si O Si O O O Si O O O O O Si O Si O O Si Si O Si Si Si O O O Si O O O Si O O Si O Si Si O O O O O O O O Si O O O Si Si O Si Si Hf O O Hf Hf O Hf O O O O O O Hf O Hf O Hf Hf O O Hf Hf O O O O Hf O O Hf O O O O Hf Hf Hf O Hf O O O O O Hf O O O O O Hf O Hf Hf O Hf O O O Hf O Hf O O O O O Hf O O O O Sm O O O Ga O Ga O Sm Ga Ga O O O O O Ga Ga O", "tags": "10100011001001011011010010101011010110001111011001101101000110010101100012212221222112122222121212221112112111221111212111212122111122222121112111111111111111111111", "positions_angstrom": [[4.633, 8.447, 11.189], [5.356, 6.507, 5.945], [5.518, 1.629, 9.264], [4.18, 5.397, 5.784], [1.628, 4.806, 5.713], [1.114, 8.47, 7.879], [4.843, 2.571, 10.413], [6.616, 6.688, 13.203], [8.049, 5.33, 6.157], [6.78, 2.412, 8.61], [9.206, 0.822, 13.074], [6.089, 2.103, 6.093], [2.906, 4.525, 8.009], [3.146, 10.257, 14.912], [0.042, 10.028, 6.081], [1.008, 5.503, 14.502], [4.343, 7.059, 11.938], [6.75, 5.894, 5.352], [3.5, 5.466, 9.139], [5.484, 9.516, 12.051], [1.043, 8.726, 6.287], [5.48, 8.024, 9.865], [2.514, 9.02, 5.728], [9.442, 9.755, 8.413], [0.426, 1.704, 9.627], [4.476, 9.098, 7.631], [3.312, 9.203, 10.605], [7.927, 3.803, 6.666], [1.868, 10.339, 12.471], [8.487, 1.21, 6.862], [9.8, 4.125, 10.906], [1.817, 0.973, 10.098], [0.017, 8.71, 9.037], [10.423, 4.848, 12.207], [3.513, 2.834, 6.072], [2.109, 9.566, 13.921], [8.668, 1.594, 11.745], [0.571, 7.324, 5.627], [4.574, 1.642, 6.445], [4.758, 7.742, 8.465], [4.661, 4.152, 10.701], [9.672, 1.071, 10.52], [5.995, 0.18, 9.784], [7.09, 1.206, 11.781], [0.358, 5.767, 6.066], [0.414, 3.259, 10.07], [0.694, 9.169, 10.465], [5.62, 6.753, 7.528], [9.351, 6.058, 8.592], [3.092, 4.769, 10.59], [9.05, 5.014, 9.785], [4.083, 9.208, 6.051], [5.097, 5.053, 9.394], [10.184, 5.769, 13.526], [9.804, 0.37, 7.285], [9.705, 7.394, 9.419], [4.896, 7.964, 5.326], [0.142, 5.61, 7.687], [4.504, 1.344, 8.049], [7.992, 9.326, 11.248], [5.382, 4.603, 12.064], [0.369, 1.413, 7.989], [4.37, 0.25, 5.627], [5.218, 6.028, 12.849], [9.456, 5.36, 5.33], [8.456, 8.905, 14.604], [3.315, 7.041, 8.632], [2.021, 10.086, 10.892], [6.691, 10.228, 11.19], [8.207, 6.273, 7.478], [3.06, 4.377, 6.385], [7.349, 2.369, 7.074], [6.406, 7.463, 17.941], [9.927, 5.29, 23.618], [6.43, 8.097, 23.673], [8.123, 10.469, 19.498], [1.18, 9.248, 23.242], [9.929, 0.04, 23.619], [8.177, 3.998, 23.247], [4.243, 5.648, 14.132], [1.179, 7.778, 21.852], [1.177, 5.254, 21.66], [2.927, 5.291, 23.613], [4.737, 6.094, 17.988], [6.6, 1.285, 19.986], [2.929, 1.415, 22.143], [9.543, 0.57, 16.098], [8.18, 9.247, 23.246], [6.425, 2.848, 23.674], [6.428, 1.411, 22.149], [1.178, 3.998, 23.241], [8.176, 2.527, 21.86], [9.963, 3.645, 16.256], [2.929, 6.665, 22.143], [8.126, 5.271, 19.605], [4.687, 0.004, 21.661], [6.407, 6.542, 19.912], [2.929, 8.101, 23.669], [4.684, 5.255, 21.662], [4.679, 3.998, 23.244], [4.751, 3.456, 18.185], [3.085, 6.521, 19.972], [1.124, 10.441, 19.524], [8.179, 7.778, 21.857], [8.832, 5.58, 14.529], [6.467, 4.033, 19.938], [8.178, 5.251, 21.663], [1.155, 4.83, 16.613], [2.964, 7.361, 18.108], [2.835, 2.425, 18.346], [4.681, 7.779, 21.855], [9.926, 1.412, 22.146], [2.566, 8.069, 13.562], [8.03, 1.257, 17.873], [2.719, 3.693, 16.508], [4.555, 8.54, 17.371], [8.178, 0.002, 21.664], [6.67, 2.677, 18.482], [6.428, 5.288, 23.62], [9.893, 1.21, 19.839], [6.825, 4.03, 16.708], [1.178, 6.157, 18.202], [1.177, 0.004, 21.659], [9.909, 2.164, 17.778], [9.932, 8.1, 23.669], [8.018, 0.762, 14.82], [4.682, 9.248, 23.244], [1.176, 2.527, 21.852], [4.566, 10.228, 16.29], [6.244, 0.144, 15.414], [4.165, 1.145, 17.475], [9.987, 6.182, 20.023], [6.43, 6.662, 22.147], [4.679, 2.529, 21.854], [9.928, 6.663, 22.145], [6.429, 0.038, 23.622], [2.93, 0.041, 23.612], [0.836, 3.64, 18.424], [2.926, 2.851, 23.667], [6.502, 6.867, 16.017], [4.647, 4.95, 19.663], [1.175, 1.13, 17.839], [9.929, 2.85, 23.671], [9.847, 9.158, 19.33], [2.068, 8.961, 18.678], [9.75, 9.199, 12.446], [2.746, 6.371, 16.253], [8.685, 3.185, 11.603], [7.781, 2.633, 14.592], [9.987, 7.494, 18.484], [10.06, 7.241, 13.006], [8.272, 4.067, 15.555], [7.082, 9.198, 18.442], [4.796, 4.808, 16.238], [9.973, 9.278, 15.802], [1.289, 5.02, 19.755], [2.884, 3.966, 19.782], [2.672, 1.232, 19.983], [10.45, 7.879, 16.75], [8.614, 3.559, 18.718], [0.584, 9.563, 14.395], [2.619, 6.538, 14.434], [7.617, 7.22, 14.622], [8.312, 6.614, 18.096]]}, "structure_after_r2SCAN": {"cell_angstrom": [10.5, 10.5, 29.0], "elements": "Si Si Si O O O O O Si O O O O O O O O O Si O Si O O O Si O O O O O Si O Si O O Si Si O Si Si Si O O O Si O O O Si O O Si O Si Si O O O O O O O O Si O O O Si Si O Si Si Hf O O Hf Hf O Hf O O O O O O Hf O Hf O Hf Hf O O Hf Hf O O O O Hf O O Hf O O O O Hf Hf Hf O Hf O O O O O Hf O O O O O Hf O Hf Hf O Hf O O O Hf O Hf O O O O O Hf O O O O Sm O O O Ga O Ga O Sm Ga Ga O O O O O Ga Ga O", "tags": "10100011001001011011010010101011010110001111011001101101000110010101100012212221222112122222121212221112112111221111212111212122111122222121112111111111111111111111", "positions_angstrom": [[4.665, 8.459, 11.199], [5.356, 6.507, 5.945], [5.511, 1.642, 9.269], [4.18, 5.397, 5.784], [1.628, 4.806, 5.713], [1.114, 8.47, 7.879], [4.833, 2.581, 10.419], [6.587, 6.598, 13.307], [8.049, 5.33, 6.157], [6.78, 2.412, 8.61], [9.261, 0.916, 13.094], [6.089, 2.103, 6.093], [2.906, 4.525, 8.009], [3.137, 10.625, 14.874], [0.042, 10.028, 6.081], [1.102, 5.723, 14.577], [4.364, 7.053, 11.906], [6.75, 5.894, 5.352], [3.498, 5.465, 9.143], [5.557, 9.489, 12.062], [1.043, 8.726, 6.287], [5.483, 8.035, 9.856], [2.514, 9.02, 5.728], [9.442, 9.755, 8.413], [0.458, 1.725, 9.623], [4.476, 9.098, 7.631], [3.36, 9.257, 10.644], [7.927, 3.803, 6.666], [1.825, 10.433, 12.436], [8.487, 1.21, 6.862], [9.837, 4.141, 10.942], [1.864, 1.004, 10.055], [0.017, 8.71, 9.037], [10.465, 4.769, 12.3], [3.513, 2.834, 6.072], [2.183, 9.77, 13.927], [8.705, 1.619, 11.744], [0.571, 7.324, 5.627], [4.574, 1.642, 6.445], [4.758, 7.742, 8.465], [4.627, 4.157, 10.727], [9.724, 1.073, 10.534], [5.985, 0.205, 9.808], [7.137, 1.19, 11.798], [0.358, 5.767, 6.066], [0.44, 3.274, 10.084], [0.76, 9.189, 10.412], [5.62, 6.753, 7.528], [9.351, 6.058, 8.592], [3.065, 4.774, 10.585], [9.097, 5.039, 9.816], [4.083, 9.208, 6.051], [5.091, 5.055, 9.423], [10.311, 5.844, 13.524], [9.804, 0.37, 7.285], [9.706, 7.399, 9.411], [4.896, 7.964, 5.326], [0.142, 5.61, 7.687], [4.504, 1.344, 8.049], [8.027, 9.328, 11.155], [5.299, 4.588, 12.119], [0.369, 1.413, 7.989], [4.37, 0.25, 5.627], [5.17, 6.03, 12.879], [9.456, 5.36, 5.33], [8.521, 8.883, 14.497], [3.315, 7.041, 8.632], [2.053, 10.128, 10.87], [6.73, 10.228, 11.179], [8.207, 6.273, 7.478], [3.06, 4.377, 6.385], [7.349, 2.369, 7.074], [6.468, 7.998, 18.036], [10.062, 5.892, 23.752], [6.565, 8.699, 23.808], [8.24, 10.999, 19.615], [1.316, 9.85, 23.377], [10.064, 0.642, 23.754], [8.313, 4.599, 23.381], [4.177, 5.77, 14.161], [1.314, 8.38, 21.986], [1.312, 5.856, 21.794], [3.063, 5.892, 23.748], [4.829, 6.604, 18.098], [6.748, 1.84, 20.112], [3.064, 2.016, 22.278], [9.427, 0.447, 16.159], [8.316, 9.849, 23.381], [6.561, 3.449, 23.809], [6.563, 2.013, 22.283], [1.313, 4.6, 23.376], [8.311, 3.128, 21.995], [10.102, 4.071, 16.452], [3.065, 7.266, 22.278], [8.217, 5.889, 19.759], [4.822, 0.605, 21.796], [6.493, 7.133, 20.027], [3.065, 8.702, 23.804], [4.819, 5.856, 21.796], [4.814, 4.6, 23.378], [4.904, 3.926, 18.355], [3.268, 7.12, 20.112], [1.269, 10.982, 19.649], [8.314, 8.379, 21.992], [8.941, 5.744, 14.506], [6.596, 4.622, 20.066], [8.313, 5.853, 21.798], [1.211, 5.402, 16.778], [3.073, 7.881, 18.207], [2.98, 2.95, 18.462], [4.816, 8.38, 21.99], [10.062, 2.014, 22.281], [2.837, 8.341, 13.588], [8.248, 1.808, 18.017], [2.754, 4.247, 16.74], [4.648, 9.057, 17.416], [8.313, 0.604, 21.798], [6.842, 3.227, 18.638], [6.563, 5.89, 23.755], [10.044, 1.763, 20.038], [6.998, 4.324, 16.759], [1.396, 6.637, 18.41], [1.312, 0.605, 21.794], [10.064, 2.789, 18.116], [10.067, 8.701, 23.804], [8.086, 0.901, 14.846], [4.818, 9.85, 23.379], [1.312, 3.129, 21.987], [4.542, 10.693, 16.281], [6.261, 0.409, 15.436], [4.174, 1.676, 17.41], [10.078, 6.825, 20.152], [6.565, 7.263, 22.282], [4.814, 3.13, 21.989], [10.063, 7.265, 22.28], [6.564, 0.64, 23.757], [3.065, 0.642, 23.747], [0.929, 4.212, 18.683], [3.062, 3.452, 23.802], [6.543, 7.168, 16.127], [4.774, 5.504, 19.808], [1.274, 1.688, 17.989], [10.064, 3.451, 23.806], [9.962, 9.721, 19.371], [2.142, 9.481, 18.741], [9.83, 9.25, 12.414], [2.768, 6.902, 16.306], [8.678, 3.2, 11.552], [8.036, 2.795, 14.703], [10.069, 8.028, 18.61], [10.336, 7.24, 12.83], [8.446, 4.263, 15.621], [7.149, 9.714, 18.638], [4.951, 5.229, 16.334], [9.972, 9.262, 15.76], [1.474, 5.553, 19.939], [3.04, 4.501, 19.944], [2.824, 1.756, 20.096], [10.524, 7.955, 16.824], [8.737, 4.166, 18.926], [0.686, 9.568, 14.44], [2.661, 6.816, 14.472], [7.599, 7.294, 14.646], [8.359, 7.182, 18.211]]}, "notes_on_the_results": {"known_limit": "Where our DFT code holds a lanthanide's 4f shell in the core, it uses pslibrary's PAW files with an added f projector. That projector was set by agreement with VASP, so a repeat in VASP isn't wholly independent. "}, "run_times": ["melt and quench of 2 cells with the learned potential PET-MAD, 64 runs (164 atoms): 2,119 to 5,181 s each on 4 vCPUs (AMD EPYC, Intel Xeon).", "r²SCAN relaxation in our DFT code, 128 runs (164 atoms): 123 to 855 s each on 16 vCPUs (AMD EPYC, Intel Xeon).", "HSE06 single point in our DFT code, 4 runs (164 atoms): 440 to 937 s each on 16 vCPUs (AMD EPYC, Intel Xeon)."]}